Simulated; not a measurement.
{"formula": "CaLa2SnO", "space_group": "P4/mmm", "property": "plasma frequency and Fermi velocity", "method": {"name": "r²SCAN+rVV10", "program": "The DFT code and BoltzTraP2 26.3.1", "known_error": "In our tests on 28 metals, its plasma frequencies missed the measured ones by 13% in the median and were mostly too high, most of all in the magnets Fe and FeSn, at 1.7 and 2.6 times the measured."}, "notes": ["BoltzTraP2 interpolated the bands from 165 irreducible k-points. The sums over the Fermi surface are at 300 K, without spin–orbit coupling. The plasma frequency is Drude's, unscreened. All electrons are taken to have one mean free path λ, which isn't calculated. Correlations that make electrons heavier are left out.", "These are the figures of the magnetic order that is given, and can change much with that order."], "caution": "The crystal's structure or ground state is in some doubt; see the notes after the results.", "structure": {"cell": {"a": 5.074, "c": 4.787}, "sites": [["Ca", "1a", 0, 0, 0], ["La", "2e", 0, 0.5, 0.5], ["Sn", "1c", 0.5, 0.5, 0], ["O", "1b", 0, 0, 0.5]], "relaxed_in": "r²SCAN+rVV10", "starting_structure": "a calculated one from the Alexandria database"}, "values": {"plasma_frequency_eV": 3.63, "rms_fermi_velocity_1e5_m_per_s": 4.09, "resistivity_times_mean_free_path_1e-16_ohm_m2": 16.8, "lowest_plasma_frequency_eV": 3.59, "highest_plasma_frequency_eV": 3.7, "resistivity_times_mean_free_path_along_best_axis_1e-16_ohm_m2": 16.7, "resistivity_times_mean_free_path_along_worst_axis_1e-16_ohm_m2": 16.8, "spin_polarisation_of_current_percent": -1}, "ground_state": {"method": "r²SCAN+rVV10", "program": "dft", "energy_above_hull_meV_per_atom": 66, "magnetic_order": "ferromagnetic", "kind_of_order_is_decided_in_this_method": false}, "notes_on_the_results": {"notes": ["The plasma frequency is 3.59 eV in the ab plane and 3.70 along c, with a root mean square of 3.63.", "The resistivity times λ is 16.8 × 10⁻¹⁶ Ω m² in the ab plane and 16.7 along c, with a harmonic mean of 16.8.", "The mean plasma frequency is 2.55 eV for the majority spin and 2.58 eV for the minority spin, which add in squares. In these sums the two spins have 0.44 and 0.30 states per eV and atom, with root-mean-square velocities of 3.72 and 4.59 × 10⁵ m/s. With one relaxation time, the current's spin polarisation is 1%, in favour of the minority spin.", "The remaining notes are on the crystal's structure and ground state.", "DFT often gives a metal weak moments that the real one lacks, so this one's may not be real."]}, "run_times": {"this_property": ["r²SCAN+rVV10 single point with band energies, 3 runs (5 atoms, 686 k-points, spin-polarised): from 12 s (bands at 70 k-points) to 16 s (bands at 320 k-points) on 16 vCPUs (AMD EPYC), summing to 42 s.", "BoltzTraP2, band interpolation and Boltzmann transport, 2 runs (5 atoms, 10 bands): 6 s (70 irreducible k-points) and 7 s (165 irreducible k-points) on 4 vCPUs (AMD EPYC).", "Together these used 12 vCPU-minutes."]}}